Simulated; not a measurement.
{"formula": "RbAgI2", "space_group": "Cmcm", "property": "band gap", "method": {"name": "HSE06, without phonons or spin–orbit coupling, but for the values that name the coupling", "program": "dft", "known_error": "In our tests on 80 compounds of Cu or Ag, HSE06 missed the measured gap by 0.35 eV on average, and was usually too narrow."}, "notes": ["The change that spin–orbit coupling makes to the gap is from HSE06 made self-consistent with it."], "structure": {"cell": {"a": 4.796, "b": 16.028, "c": 8.281}, "sites": [["Rb", "4c", 0, 0.3852, 0.25], ["Ag", "4c", 0, 0.1244, 0.25], ["I", "4a", 0, 0, 0], ["I", "4c", 0, 0.7144, 0.25]], "relaxed_in": "r²SCAN+rVV10", "starting_structure": "a calculated one, made by putting other elements into a structure from the Materials Project or the Crystallography Open Database and relaxing it with the learned potential PET-OMat"}, "values": {"band_gap_eV": 3.09, "gap_type": "direct", "valence_top_at": "Γ", "conduction_bottom_at": "Γ", "least_direct_gap_eV": 3.09, "band_gap_with_spin_orbit_eV": 2.9, "least_direct_gap_with_spin_orbit_eV": 2.9}, "ground_state": {"method": "r²SCAN+rVV10", "program": "dft", "energy_above_hull_meV_per_atom": 23, "band_gap_eV": 2.47, "band_gap_with_spin_orbit_eV": 2.32, "magnetic_order": "none"}, "run_times": {"this_property": ["HSE06 single point with band energies (8 atoms, 45 k-points, bands at 4 k-points): 20 s on 16 vCPUs (Intel Xeon).", "HSE06 single point (8 atoms, 12 k-points): 14 s on 16 vCPUs (Intel Xeon).", "HSE06+SOC single point (8 atoms, 12 k-points): 2.2 min on 16 vCPUs (Intel Xeon).", "Together these used 45 vCPU-minutes."]}}